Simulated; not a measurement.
{"formula": "RbLi2CeBr6", "space_group": "R-3", "property": "orbital make-up of the electronic states", "method": {"name": "r²SCAN+U (U = 1 eV on Ce), with Löwdin's projections of the states", "program": "dft", "known_error": "We haven't tested it with a U on an f shell, and without a U another choice of orbitals often changes a share by 10 to 60% of itself, and typically moves a centre by 0.1 eV, or by 0.3 for an early metal's d and 0.7 for a metal's p."}, "notes": ["The DFT code projects the states on free atoms' orbitals, made orthogonal by Löwdin's method, and our own script averages over energy, so counts and shares are approximate.", "A shell's centre is the mean energy of the middle 80% of its filled states, over all its element's atoms, and its marks are the means around their 10% and 90% points. Its count includes its share of the bonds, so a formally empty shell has one too.", "Energies are from the valence-band top, and states are counted down to −12 eV, or −17 for Rb 4p, Ce 5d and Br 4p. A shell may have gaps between its marks, so its centre is a mean and needn't be a level. Weight in a distant band can pull a mark far out, and the centre too.", "The U lowers the filled states of the shell that it acts on and raises the empty ones, so these figures depend on its size.", "The shares of the highest filled and the lowest empty state are means over any states that are degenerate with them. Those within 0.3 eV can differ, since a flatter band nearby can outweigh that state.", "The rest of the states lies in shells that aren't named, such as most elements' outer s, or in no orbital, as between the atoms. Most metals' empty p shells aren't projected on, so their neighbours' counts and shares take in part of that weight.", "The d shell of Ce is wide enough to take in part of the neighbours' states, so its weight in the filled states can be too high.", "These states are calculated without spin–orbit coupling, which would split Br 4p, Ce 4f and Rb 4p.", "The remaining notes are on the crystal's structure and ground state.", "In our tests on UO₂, CeO₂ and CeF₃, the gap in r²SCAN+U was about 1 to 3 eV too narrow (against the measured gaps in Chen and Kaltsoyannis, J. Phys. Chem. C 126, 11426, 2022; Lukens et al., Chemical Science, 2023; and Itoh et al., Journal of Luminescence, 2009).", "r²SCAN+U can choose the wrong magnetic order, or give one to a crystal that really has none."], "caution": "The crystal's structure or ground state is in some doubt; see the notes after the results.", "values": {"filled_shells": {"Rb 4p": {"electrons_per_atom": 6.0, "centre_eV": -10.53, "lower_mark_eV": -10.5, "upper_mark_eV": -10.5}, "Ce 5d": {"electrons_per_atom": 1.6, "centre_eV": null, "lower_mark_eV": null, "upper_mark_eV": -2.1}, "Ce 4f": {"electrons_per_atom": 1.2, "centre_eV": -0.17, "lower_mark_eV": -1.9, "upper_mark_eV": 0.0}, "Br 4p": {"electrons_per_atom": 5.5, "centre_eV": -2.37, "lower_mark_eV": -3.3, "upper_mark_eV": -1.6}}, "shares_within_0.3_eV_of_the_valence_band_top_percent": {"Ce 4f": 100}, "shares_within_0.3_eV_of_the_conduction_band_bottom_percent": {"Ce 4f": 96, "Br 4p": 3, "the rest": 1}, "shares_of_the_highest_filled_state_percent": {"Ce 4f": 100}, "shares_of_the_lowest_empty_state_percent": {"Ce 4f": 96, "Br 4p": 3, "the rest": 1}, "other_spins_edge_below_the_valence_band_top_eV": 1.46, "other_spins_edge_above_the_conduction_band_bottom_eV": 0.85, "top_and_bottom_have_opposite_spins": false}, "structure": {"cell": {"a": 7.091, "c": 24.856}, "sites": [["Rb", "3a", 0, 0, 0], ["Li", "6c", 0, 0, 0.1707], ["Ce", "3b", 0, 0, 0.5], ["Br", "18f", 0.0003, 0.3472, 0.4369]], "relaxed_in": "r²SCAN+U (U = 1 eV on Ce)", "starting_structure": "a calculated one from the Alexandria database"}, "ground_state": {"method": "r²SCAN+U", "program": "dft", "energy_above_hull_meV_per_atom": 31, "magnetic_order": "ferromagnetic", "kind_of_order_is_decided_in_this_method": false}, "notes_on_the_results": {"notes": ["Part of Ce 5d lies far down, among the s bands, which pull its lower mark down to −14.3 eV, and can pull its centre too, which comes out at −4.03 eV, so neither is given as a value.", "The highest energy at which Rb 4p holds most of the states is −10.50 eV, and the next band begins 6.90 eV above that.", "The remaining notes are on the crystal's structure and ground state.", "The magnetic order is undecided, since the lowest states are too close to rank with confidence. The spins lie 7.1 Å or more apart and hardly couple, so they would be paramagnetic at all but the lowest temperatures.", "The electrons with a U may settle in several states, and this is the lowest that a search found in this cell."]}, "run_times": {"this_property": ["r²SCAN+U single point with density of states (10 atoms, 5×5×5 k-mesh, 10×10×10 k-mesh for the density of states, spin-polarised): 48 s on 16 vCPUs (Intel Xeon)."]}}